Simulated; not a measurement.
{"formula": "AlF3", "space_group": "Cmcm", "property": "Seebeck coefficient against doping and temperature", "of": {"carriers": "holes"}, "method": {"name": "Boltzmann equation at a constant relaxation time, on r²SCAN's bands with spin–orbit coupling", "program": "The DFT code and BoltzTraP2 26.3.1"}, "notes": ["BoltzTraP2 interpolated the bands from 128 k-points that symmetry leaves distinct, and misses further points near the edges by about 1 meV.", "Each mass is that of one parabolic band with as many holes and the same conductivity or Seebeck coefficient.", "The values without an axis are for grains of all orientations side by side.", "While one sign of carrier conducts, the coefficient depends on how the relaxation time changes with energy, and not on its length. The second set of values has scattering in proportion to the density of states, which in doped crystals missed measurements by more, nearly always falling short, and sometimes had the wrong sign.", "Doping only moves the Fermi level in the static crystal's bands, which is crude at 10²¹ per cm³. Phonon drag and polarons are left out, and whether the crystal can be so doped or so heated isn't calculated.", "The remaining notes are on the crystal's structure and ground state.", "A real form can lie above another if it is made at high pressure or temperature. DFT can also misrank two forms, as r²SCAN puts rutile above anatase, and hcp Co above bcc.", "The gap of a halide in r²SCAN is typically 25 to 35% too narrow, by our tests."], "caution": "Some of these results are doubtful; see the notes after them.", "structure": {"cell": {"a": 6.927, "b": 11.936, "c": 7.083}, "sites": [["Al", "4a", 0, 0, 0], ["Al", "8d", 0.25, 0.25, 0], ["F", "4c", 0, 0.0274, 0.25], ["F", "8f", 0, 0.2861, 0.0355], ["F", "8g", 0.2223, 0.7269, 0.25], ["F", "16h", 0.1841, 0.1051, 0.5313]], "relaxed_in": "r²SCAN", "starting_structure": "a measured one from the Crystallography Open Database"}, "values": {"net_doping_per_cm3": [1e+18, 1e+19, 1e+20, 1e+21], "seebeck_coefficient_microvolt_per_K": {"300 K": [733, 535, 340, 165], "600 K": [821, 623, 425, 231], "900 K": [857, 659, 461, 263]}, "seebeck_coefficient_with_scattering_by_density_of_states_microvolt_per_K": {"300 K": [648, 450, 258, 116], "600 K": [768, 570, 374, 190], "900 K": [815, 617, 419, 224]}, "seebeck_coefficient_by_axis_microvolt_per_K": {"a": {"300 K": [738, 540, 346, 170], "600 K": [827, 629, 432, 237], "900 K": [874, 676, 478, 281]}, "b": {"300 K": [685, 487, 292, 125], "600 K": [800, 602, 405, 219], "900 K": [857, 659, 461, 268]}, "c": {"300 K": [748, 550, 354, 174], "600 K": [825, 627, 428, 232], "900 K": [854, 656, 457, 258]}}, "conductivity_over_relaxation_time_1e18_per_ohm_m_s": {"300 K": [0.0055, 0.055, 0.55, 5.0], "600 K": [0.0047, 0.047, 0.47, 4.6], "900 K": [0.0041, 0.041, 0.41, 3.9]}, "conductivity_over_relaxation_time_by_axis_1e18_per_ohm_m_s": {"a": {"300 K": [0.0022, 0.021, 0.21, 2.0], "600 K": [0.0019, 0.019, 0.19, 1.9], "900 K": [0.0017, 0.017, 0.17, 1.7]}, "b": {"300 K": [0.0037, 0.037, 0.35, 2.5], "600 K": [0.0023, 0.023, 0.23, 2.1], "900 K": [0.0019, 0.019, 0.19, 1.8]}, "c": {"300 K": [0.011, 0.11, 1.1, 11], "600 K": [0.0099, 0.099, 0.99, 9.8], "900 K": [0.0086, 0.086, 0.85, 8.3]}}, "fermi_level_below_the_valence_band_top_eV": {"300 K": [-0.15, -0.09, -0.03, 0.04], "600 K": [-0.37, -0.25, -0.13, 0.0], "900 K": [-0.6, -0.42, -0.24, -0.06]}, "conductivity_mass_in_electron_masses": {"300 K": [5.1, 5.1, 5.2, 5.6], "600 K": [6.0, 6.0, 6.0, 6.2], "900 K": [6.9, 6.9, 6.9, 7.1]}, "seebeck_mass_in_electron_masses": {"300 K": [6.4, 6.4, 6.5, 7.1], "600 K": [6.3, 6.3, 6.3, 6.2], "900 K": [5.6, 5.6, 5.6, 5.4]}, "highest_power_factor_over_relaxation_time_1e10_W_per_m_K2_s": {"300 K": 14, "600 K": 24, "900 K": 27}, "doping_at_that_power_factor_per_cm3": {"300 K": 1e+21, "600 K": 1e+21, "900 K": 1e+21}, "seebeck_coefficient_at_that_power_factor_microvolt_per_K": {"300 K": 165, "600 K": 231, "900 K": 263}, "gap_of_these_bands_eV": 8.91}, "ground_state": {"method": "r²SCAN", "program": "dft", "energy_above_hull_meV_per_atom": 8, "magnetic_order": "none"}, "notes_on_the_results": {"notes": ["The holes are so heavy that they may hop rather than move in bands, which the calculation assumes.", "The bands have a gap of 8.91 eV, against a gap of 8.91 eV without spin–orbit coupling.", "Within 0.3 eV of their top, the valence bands have maxima at Γ (one valley), at Γ (one valley, 0.06 eV lower) and at Γ (one valley, 0.17 eV lower).", "The highest power factor is sought among the dopings of 10¹⁷ to 10²¹ per cm³ that give the coefficient the carriers' own sign, and leave the Fermi level within 0.5 eV of the gap. At 300, 600 and 900 K it is still rising at one of those limits.", "The remaining notes are on the crystal's structure and ground state.", "The crystal lies 8 meV per atom above another structure of this formula, a measured one (COD 1000467) in space group R-3c."], "on_the_method": {"known_error": "In our only tests with gaps over 1 eV in r²SCAN, on three oxides and TiCoSb, whose gaps reach 2.2 eV, it fell short of all 14 measured coefficients, typically by a third."}}, "run_times": {"this_property": ["r²SCAN+SOC single point with band energies, 3 runs (24 atoms, 36 k-points): from 15 s (bands at 25 k-points) to 27 s (bands at 99 k-points) on 16 vCPUs (AMD EPYC), summing to 60 s.", "BoltzTraP2, band interpolation and Boltzmann transport (24 atoms, 26 bands, 128 irreducible k-points): 6 s on 4 vCPUs (Intel Xeon).", "BoltzTraP2, band interpolation and search for valleys (24 atoms, 26 bands, 128 irreducible k-points): 2 s on 4 vCPUs (Intel Xeon).", "Together these used 17 vCPU-minutes."]}}